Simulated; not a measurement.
{"formula": "Pd2Se3S", "space_group": "C2/m", "property": "relaxed structure and formation energy", "method": {"name": "r²SCAN+rVV10", "program": "dft", "known_error": "On layered crystals in our tests, it missed measured formation enthalpies by 0.08 eV per atom and volumes by 1.9% on average. Its competing phases and elements may have used any of our builds. Put on one zero, their energies agreed within 0.13 meV per atom in nine of ten, but about one magnetic run in fifty ended in another state."}, "notes": ["A learned potential took the relaxation's first steps, and DFT finished it. No distortion of lower symmetry was looked for, except any that an order of spins or orbitals brings, so the crystal may be unstable against one.", "The hull is built from a list of measured and predicted phases of these elements, in the same method. Most of those were relaxed by a learned potential and then loosely by DFT, which in a few left the potential's cell as it was.", "In our tests the cohesive energies of 22 transition metals missed by 0.4 eV per atom on average, and a compound carries its elements' errors in proportion.", "The states at the Fermi level are averaged over about 0.1 eV.", "A label such as Pd1 counts that element's sites, in the structure's order.", "The formation energy is relative to fcc Pd (ferromagnetic in r²SCAN+rVV10, unlike the real metal; the moments lower that metal by about 10 meV per Pd atom), trigonal Se and orthorhombic S₈.", "Our list of phases has no other structure of this formula, so none was compared."], "structure": {"cell": {"a": 11.681, "b": 3.704, "c": 11.647, "beta": 113.35}, "sites": [["Pd", "4i", 0.1215, 0, 0.3717], ["Pd", "4i", 0.3753, 0, 0.127], ["Se", "4i", 0.1123, 0, 0.723], ["Se", "4i", 0.1413, 0, 0.0249], ["Se", "4i", 0.3568, 0, 0.4754], ["S", "4i", 0.3996, 0, 0.771]], "relaxed_in": "r²SCAN+rVV10", "before_relaxation": {"source": "a calculated one from the Alexandria database", "space_group": "C2/m", "cell": {"a": 11.615, "b": 3.758, "c": 11.737, "beta": 112.3}, "sites": [["Pd", "4i", 0.1213, 0, 0.3715], ["Pd", "4i", 0.3753, 0, 0.1276], ["Se", "4i", 0.1149, 0, 0.7238], ["Se", "4i", 0.139, 0, 0.0229], ["Se", "4i", 0.3589, 0, 0.4767], ["S", "4i", 0.3979, 0, 0.769]]}}, "values": {"formation_energy_eV_per_atom": -0.299, "energy_above_hull_meV_per_atom": 29, "cohesive_energy_eV_per_atom": 3.64, "band_gap_eV": 0.0, "states_at_fermi_level_per_eV_per_atom": 0.38, "unenhanced_sommerfeld_coefficient_mJ_per_K2_per_mol_of_atoms": 0.89, "density_g_per_cm3": 6.92, "volume_Å3_per_atom": 19.27, "magnetic_order": "none", "dimensions_of_bonding": 2, "is_polar": false, "nearest_neighbours_Å": {"Pd–S": 2.42, "Pd–Se": 2.51}, "neighbours": {"Pd1": "2 S at 2.43 Å and 4 Se (3 at 2.51 and 1 at 2.53 Å) [PdS₂Se₄ octahedron, angles 83 to 99°]", "Pd2": "1 S at 2.42 Å and 5 Se (3 at 2.51 and 2 at 2.52 Å) [PdSSe₅ octahedron, angles 84 to 96°]", "Se1": "3 Pd at 2.51 Å", "Se2": "3 Pd (1 at 2.51 and 2 at 2.52 Å)", "Se3": "3 Pd (2 at 2.51 and 1 at 2.53 Å)", "S": "3 Pd (1 at 2.42 and 2 at 2.43 Å)"}, "shortest_distances_of_other_pairs_Å": {"Pd–Pd": 3.65}, "lowest_mixture_of_other_formulas": [{"formula": "PdSe2", "space_group": "P-3m1", "share_of_atoms": 0.75, "formation_energy_eV_per_atom": -0.323, "structure_is_by_analogy": true}, {"formula": "PdS2", "space_group": "Pbca", "share_of_atoms": 0.25, "formation_energy_eV_per_atom": -0.343, "structure_is_from": "the Materials Project"}], "energy_above_that_mixture_meV_per_atom": 29}, "notes_on_the_results": {"notes": ["Through its 4 Se and 2 S, Pd1 shares edges with 6 Pd. Through its 5 Se and 1 S, Pd2 shares edges with 6 Pd.", "The strongest bonds, judged by their lengths, form layers, and the shortest contact between those is Se–Se at 3.09 Å.", "The PdSe₂ in the mixture lies 9 meV per atom below a measured form, which is in space group Pbca (COD 1539273).", "No lower state came from starting with parallel spins."]}, "run_times": {"relaxation_and_ground_state": ["The learned potential PET-MAD, first guess at the structure, which DFT may not use (12 atoms): 14 s on 4 vCPUs (AMD EPYC).", "r²SCAN+rVV10 single point (12 atoms, 40 k-points, spin-polarised): 21 s on 4 vCPUs (AMD EPYC).", "r²SCAN+rVV10 single point, 3 runs (12 atoms, 180 k-points, light settings): from 8 s to 13 s (spin-polarised) on 16 vCPUs (AMD EPYC), summing to 33 s.", "r²SCAN+rVV10 relaxation, 2 runs (12 atoms): 27 s (432 k-points, 5 steps) and 30 s (180 k-points, 8 steps) on 16 vCPUs (AMD EPYC).", "r²SCAN+rVV10 single point with band energies (12 atoms, 225 k-points, bands at 277 k-points): 29 s on 16 vCPUs (AMD EPYC).", "Together these used 34 vCPU-minutes."]}}